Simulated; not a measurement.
{"formula": "Sc2Zn", "space_group": "Pnma", "property": "orbital make-up of the electronic states", "method": {"name": "r²SCAN, with Löwdin's projections of the states", "program": "our DFT code", "known_error": "In our tests on 61 crystals, our DFT code and VASP agreed within 0.05 eV on a centre and 1 point on a share nine times in ten, but another choice of orbitals often changes a share by 10 to 60% of itself, and typically moves a centre by 0.1 eV, or by 0.3 for an early metal's d and 0.7 for a metal's p."}, "notes": ["Our DFT code projects the states on free atoms' orbitals, made orthogonal by Löwdin's method, and our own script averages over energy, so counts and shares are approximate.", "A shell's centre is the mean energy of the middle 80% of its filled states, over all its element's atoms, and its marks are the means around their 10% and 90% points. Its count includes its share of the bonds, so a formally empty shell has one too.", "In our tests against measurement (in arXiv:1505.05245 and arXiv:2007.11150), r²SCAN put the d states of Zn and Cd 1.6 to 3.2 eV too high.", "Energies are from the Fermi level, and states are counted down to −17 eV. A shell may have gaps between its marks, so its centre is a mean and needn't be a level. Weight in a distant band can pull a mark far out, and the centre too.", "Densities of states are of both spins, and are converged to about 5%, except beside narrow peaks and in dips. Those at the Fermi level are averaged over about 0.1 eV, so beside a steep edge they take in its tail.", "The rest of the states lies in shells that aren't named, such as most elements' outer s, or in no orbital, as between the atoms. Most metals' empty p shells aren't projected on, so their neighbours' counts and shares take in part of that weight.", "The d shell of Sc is wide enough to take in part of the neighbours' states, so its weight in the filled states and at the Fermi level can be too high."], "values": {"filled_shells": {"Sc 3d": {"electrons_per_atom": 2.0, "centre_eV": -1.21, "lower_mark_eV": -3.7, "upper_mark_eV": -0.3}, "Zn 3d": {"electrons_per_atom": 9.9, "centre_eV": -7.15, "lower_mark_eV": -7.2, "upper_mark_eV": -7.1}}, "states_at_the_fermi_level_per_eV_per_atom": 0.37, "mean_states_per_eV_per_atom_in_ranges_from_the_fermi_level": {"−1.5 to 0 eV": 0.88, "−0.3 to 0 eV": 0.52, "0 to 0.3 eV": 0.53, "0 to 1.5 eV": 1.16}, "shares_at_the_fermi_level_percent": {"Sc 3d": 79, "Zn 3d": 1, "the rest": 20}, "states_at_the_fermi_level_per_eV_per_atom_of_its_element": {"Sc 3d": 0.44, "Zn 3d": 0.012}}, "structure": {"cell": {"a": 6.232, "b": 4.696, "c": 8.38}, "sites": [["Sc", "4c", 0.0178, 0.25, 0.2004], ["Sc", "4c", 0.1778, 0.25, 0.5746], ["Zn", "4c", 0.2297, 0.25, 0.9012]], "relaxed_in": "r²SCAN", "starting_structure": "a calculated one from the Open Quantum Materials Database"}, "ground_state": {"method": "r²SCAN", "program": "our DFT code", "energy_above_hull_meV_per_atom": 0, "magnetic_order": "none"}, "notes_on_the_results": {"notes": ["Within 1.5 eV of the Fermi level the density of states, per eV and atom and averaged over about 0.1 eV, is highest (1.92) at +0.70 eV. It stays above half of that from +0.33 to +1.48 eV. Within 1.5 eV of the Fermi level it is lowest (0.37) at the Fermi level."]}, "run_times": {"this_property": ["Our DFT code, r²SCAN single point with density of states (12 atoms, 240 k-points, 1,232-point k-mesh for the density of states): 31 s on 16 vCPUs (AMD EPYC)."]}}